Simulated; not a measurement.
{"formula": "K3Y3PuSe8", "space_group": "R-3m", "property": "magnetic ground state among collinear orders", "method": {"name": "r²SCAN+rVV10", "program": "dft", "known_error": "On compounds of Ce, Yb and the actinides in our tests, it told rightly whether a magnet has a net moment or is an antiferromagnet in 29 of 41, and gave moments to 30 of 43 that have no magnetic order."}, "notes": ["The moments are spins alone, and a site's is that within a sphere whose radius is about 0.4 of its atom's shortest bond.", "A label such as Se2 counts that element's sites, in the structure's order.", "The values with spin–orbit coupling rest on a further run, with no atom moved and the spins started along c. All the others leave it out. A small change in an actinide's spin doesn't show that the coupling matters little.", "A partly filled 5f shell has several states in r²SCAN, and a calculation can end in one that is up to 0.1 eV per atom above the lowest, with another gap and another ranking of the magnetic orders.", "The moments on plutonium are the spins alone, without the orbital moment, which opposes the spin and is usually as large or larger. The real moments on plutonium, and their order, may be quite different, or they may vanish. With five 5f electrons plutonium's real moment is about 1 μB at most, and with six it is zero, so a larger spin here doesn't mean a larger real moment.", "r²SCAN puts the filled 5f levels of plutonium too high and the empty ones too low, so the real gap may be much wider than r²SCAN's."], "caution": "Some of these results are doubtful; see the notes after them.", "structure": {"cell": {"a": 8.334, "c": 22.768}, "sites": [["K", "9d", 0.5, 0, 0.5], ["Y", "9e", 0.5, 0, 0], ["Pu", "3a", 0, 0, 0], ["Se", "6c", 0, 0, 0.264], ["Se", "18h", 0.1657, 0.8343, 0.0673]], "relaxed_in": "r²SCAN+rVV10", "starting_structure": "a calculated one from the Alexandria database"}, "values": {"magnetic_order": "antiferromagnetic", "kind_of_order_is_decided_in_this_method": false, "net_moment_μB_per_formula_unit": 0.0, "site_moments_μB": {"Pu": [4.18, -4.18], "Se2": [0.06, -0.06]}, "with_spin_orbit": {"sizes_of_spin_moments_μB": {"Pu": 3.98}}, "without_it_on_the_same_k_points": {"sizes_of_spin_moments_μB": {"Pu": 4.19}}, "list_of_orders": [{"order": "the ground state's order (spins opposed in none of the Pu–Pu pairs at 8.33 Å and all at 8.99 Å)", "energy_meV_per_magnetic_atom": -1.0}, {"order": "parallel spins", "energy_meV_per_magnetic_atom": 0}, {"order": "spins opposed in 2/3 of the Pu–Pu pairs at 8.33 Å and 2/3 at 8.99 Å", "energy_meV_per_magnetic_atom": 2.2}, {"order": "spins opposed in 2/3 of the Pu–Pu pairs at 8.33 Å and 1/3 at 8.99 Å", "energy_meV_per_magnetic_atom": 2.5}]}, "ground_state": {"method": "r²SCAN+rVV10", "program": "dft", "energy_above_hull_meV_per_atom": 40}, "notes_on_the_results": {"notes": ["By their coarse meshes of k-points, the list's energies can be several meV off.", "The magnetic order is undecided, since the lowest states are too close to rank with confidence. One of them has a net moment of 4.0 μB per formula unit, and the values are for another. Spins are parallel out to 8.33 Å, and opposed in all of the Pu–Pu pairs at 8.99 Å and in all at 12.26 Å. The spins form alternating (001) layers, 7.6 Å apart. With its spins parallel, the net moment is 4.00 μB per formula unit, which counts the spin outside the spheres too.", "This is the lowest state found from four collinear starts. The list's distances and energies, per Pu, are from rougher runs with fewer k-points, on the structure relaxed from parallel spins. With the full k-points, and relaxed only where that promised a gain, this state lies 0.9 meV per Pu below parallel spins. Relaxing this order promised next to no gain, so its structure is the one to which the parallel start relaxed.", "The ground state's band edges weren't searched for again with spin–orbit coupling, so its gap with that may be too wide."]}}